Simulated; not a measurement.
{"formula": "LaRhIrO6", "space_group": "P-31c", "property": "magnetocrystalline anisotropy and orbital moments", "method": {"name": "r²SCAN with spin–orbit coupling, in the projected form, by second variation, and then self-consistently", "program": "dft", "known_error": "Our tests hardly cover such a crystal, and so don't give its error. r²SCAN has no unique form for spins that can tilt. On 60 random magnets with small cells, in the DFT code but with older PAW data and coarser k-meshes, the spin–orbit part in its multicollinear form, which we trust less, differed from the projected form's by a median of 21%, and had the other sign for 6."}, "notes": ["In the calculated order, spins are parallel out to 3.02 Å, and opposed in all of the Ir–Rh pairs at 5.14 Å and in none of the Ir–Ir pairs at 5.22 Å. The real crystal's pattern can be another.", "With 4d and 5d ions we have set three insulators against measurements, whose sizes are uncertain by a factor of two or three. For SrRu₂O₆ and NaOsO₃ r²SCAN gave the measured easy axis, but a smaller size, by up to about five times, or fifteen with canting left out. For (NH₄)₂ReF₆, with rubidium standing in for its ammonium, it gave about twice the size that a powder's susceptibility suggests, and the other sign.", "The anisotropy is for 0 K, and includes the dipolar energy. We haven't tested the orbital moments against measurements.", "The remaining notes are on the crystal's structure and ground state.", "The magnetic orders were compared without spin–orbit coupling, which is strong on Rh and Ir, and can change which is lowest.", "r²SCAN can choose the wrong magnetic order, or give one to a crystal that really has none."], "caution": "Some of these results are doubtful; see the notes after them.", "values": {"anisotropy_constant_MJ_per_m3": 21.5, "anisotropy_energy_meV_per_magnetic_atom": 8.2, "easy_axis": "c", "direction_is_clear_of_the_known_error": null, "orbital_moments_μB": {"spins along c": {"Rh": 0.085, "Ir": 0.044, "O": 0.017}, "spins along [1 −1 0]": {"Rh": 0.075, "Ir": 0.089, "O": 0.017}}}, "structure": {"cell": {"a": 5.223, "c": 10.284}, "sites": [["La", "2b", 0, 0, 0], ["Rh", "2c", "1/3", "2/3", 0.25], ["Ir", "2d", "2/3", "1/3", 0.25], ["O", "12i", 0.007, 0.3706, 0.6461]], "relaxed_in": "r²SCAN", "starting_structure": "a calculated one from the Alexandria database"}, "ground_state": {"method": "r²SCAN", "program": "dft", "energy_above_hull_meV_per_atom": 47, "magnetic_order": "antiferromagnetic"}, "notes_on_the_results": {"notes": ["These values may be far off, even in sign, since it is an insulator whose Rh has 3 of one spin's d orbitals, and 3 of the other's, over 80% full.", "Spin–orbit coupling is added to the collinear state by second variation, and then self-consistently. In r²SCAN the spin moments within atomic spheres are Rh ±0.37, Ir ±0.90, O ±0.17 μB. The magnetic atoms are taken to be those of Rh and Ir. Without spin–orbit coupling, and on a rough k-mesh, the gap is about 0.4 eV. With the coupling, the narrowest in the self-consistent runs is 0.29 eV.", "The easy axis comes out as c. Spins at right angles to it, along [1 −1 0], cost 8.17 meV per magnetic atom more, so K = 21.55 MJ/m³, to within about 0.37 from the k-points and their smearing.", "In meV per magnetic atom, the energy along [1 −1 0] less that along c is made of +7.18 from spin–orbit coupling in second variation, +1.01 from making it self-consistent and −0.02 from the dipolar fields between the atoms (without a sample's shape). Half the change in each element's spin–orbit energy is La +0.06, Rh +0.39, Ir +6.55, O +0.08. That splits what two elements cause together equally between them, and would add up to the first part if second order were exact.", "Orbital moments are means over a site's atoms, projected on orthogonalised (Löwdin) atomic orbitals, in second variation, and positive where parallel to the atom's spin.", "The dipolar part is summed over the spin density of the run without spin–orbit coupling. It leaves out each atom's field on itself, taking an atom to be all the points that lie nearest to it. With touching spheres as the atoms, it would be −0.01 meV per magnetic atom, in place of −0.02.", "In its projected form, r²SCAN sees the spin density only along the direction that is being tested, so a tilt of the spins away from that direction has no exchange field.", "The finest k-mesh has 600 points, with a smearing of 0.05 eV. The directions are compared by their free energies at that smearing. The PAW data and the cutoff, of 627 eV, are the defaults of the DFT code.", "The remaining notes are on the crystal's structure and ground state.", "Without a U, the gap in r²SCAN of a compound with moments on an open d shell can be several times too narrow."]}, "run_times": {"this_property": ["r²SCAN single point (18 atoms, 75 k-points, spin-polarised): 10 s on 16 vCPUs (Intel Xeon).", "NumPy and SciPy, dipolar sum over the spin density: 6 s on 16 vCPUs (Intel Xeon).", "r²SCAN single point with force-theorem magnetic anisotropy, continued from the converged state (18 atoms, 75 k-points, 600-point k-mesh for the non-self-consistent bands, spin-polarised): 65 s on 16 vCPUs (Intel Xeon).", "r²SCAN+SOC single point, 2 runs (18 atoms, 600 k-points, non-collinear): 2.2 to 3.9 min each on 16 vCPUs (Intel Xeon).", "Together these used 2.0 vCPU-hours."]}}